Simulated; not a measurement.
{"subject": "A step of wet etching: the Si–O bond of Si(CH₃)₂(OH)–OSiH₃, attacked in water by water, with 3 further water molecules", "context": "The cluster is a free molecule that stands for one site of a low-k organosilicate, with no lattice to hold it. The etchant is met in rinses and every aqueous bath. Clusters and etchants are crossed systematically, so this needn't be a workable etch, and one step's rate isn't a film's etch rate.", "cluster_smiles": "C[Si:1](C)(O)[O:2][SiH3]", "etchant_smiles": "[OH2:3]", "numbered_atoms": "1 is the centre, 2 leaves it, and 3 or an atom like it attacks. Protons on N, O, S and halogens are free to move, so the names are of the starting forms.", "total_charge": 0, "method": {"search": "A learned potential (OrbMol-v2), with a correction for the solvent that we fitted to DFT, searched at random for the complexes, intermediates and saddles, with protons passing directly or by way of the other molecules. It kept only paths on which the named etchant breaks the named bond, though a water may bind the centre too, and which leave the cluster's other bonds whole. So an attack by another of the molecules, on another bond or on a capping group may be faster. Most of that search ran on a quicker network that we taught to copy the potential, which then refined the lowest. All structures are closed shells, so no path by way of radicals, or of the solid's own electrons and holes, was searched.", "structures_and_vibrations": "B3LYP-D4 in PySCF, in a C-PCM continuum of water with SMD's radii (but at least 2 Å for metals), then converged the lowest candidates, followed each saddle downhill to both its ends by relaxations in short steps, and gave the vibrations, by differences of its forces. Its basis is def2-SVP on H to F, and def2-TZVP on heavier atoms without the main groups' f functions, with diffuse functions on N, chalcogens and halogens. Every structure, vibration and energy here is from DFT or beyond. ", "energies": "Final energies are single points by PySCF, in the def2-TZVPD basis with density fitting, in SMD's continuum of water at 25 °C, with SMD18's radii for Br and I and at least 2 Å for each metal. Elements past Kr have def2's scalar-relativistic core potentials, and there is no other relativity, no spin–orbit coupling and no counterpoise correction. The second continuum is C-PCM, with 1.2 times the van der Waals radii (1.32 Å for H, and at least 2.4 Å for metals) and no surface tensions. The values in a vacuum are on the same structures. There most ions with two or more negative charges don't bind their last electrons, which only the basis holds in. CCSD(T) is a composite estimate of its basis limit in a vacuum, with ωB97M-V's solvation energy added: Hartree–Fock in quadruple zeta, MP2's correlation extrapolated from triple and quadruple zeta (both by PySCF), and Psi4's DLPNO-CCSD(T) less its local MP2 in triple zeta, with its normal cut-offs, but for a tight one on pairs and looser ones on triples. The bases are jun-cc-pV(n+d)Z for H, B to F and Al to Cl, cc-pwCVnZ for the d block, and aug-cc-pwCVnZ less its highest diffuse shell for the heavier p block, with core potentials from Cu on. The d block's outer cores and the heavier p block's d shells are correlated, and other cores are frozen. On 14 small reactions of ours, the local approximation was 0.014 eV (0.6% of their mean size) from canonical CCSD(T) on average, and at most 0.04 eV (3%), and bound every complex a little too weakly.", "charges_and_bond_orders": "Charges, Wiberg's bond orders (both in intrinsic atomic orbitals) and frontier levels are ωB97M-V's in SMD. Atoms are numbered by their lines in that point's own structure, and angles are in degrees.", "free_energies": "A free energy adds to each method's energy the zero-point and thermal terms of a rigid rotor and harmonic oscillator, with Grimme's free-rotor entropy for soft modes, at 1 mol/L. Each state is the lowest arrangement that was found for it, with no symmetry number or entropy of conformers, so values are for one bond. Changes of conformer and of hydrogen bonds, the moves of protons away from an intermediate's centre or within the reactants' and products' complexes, and a metal's uptake of water are all taken to be fast.", "barriers_and_rates": "The barrier is the largest rise in free energy along the path, from the separate reactants, their complex, or any intermediate that is reached before that rise's top. B3LYP-D4, with estimated thermal terms, judges which minima off the path are so reached. But where such a minimum seemed deep enough to raise the barrier, and its way in lay within about 30 kJ/mol of that top, ωB97M-V at 25 °C settles it for all methods. Every method's barrier is along the path that is lowest by ωB97M-V, which needn't be its own lowest. Rates are Eyring's, with no tunnelling or recrossing. The continuum is that of pure water at 25 °C at every temperature, which is a rough stand-in for a hot or concentrated bath, and its own entropy is counted in the energy. Bringing molecules together costs a gas's entropy here, so a barrier from the separate reactants probably grows too fast with temperature, by roughly 15 kJ/mol in 100 K, and these rates give no reliable activation energy."}, "known_errors": "These calculations missed their check against measurements, in every method. On 31 measured rates of molecules in water, ωB97M-V's barriers are 13 kJ/mol (17%) off on average, which is over a hundredfold in rate. It orders 49 of 53 clearly different pairs of molecules' rates rightly, but its differences are about as far off as the measured ones are large. Against 19 etch rates of Si, Ge and their compounds, each taken as one site's barrier, it's 27 kJ/mol (30%) off, and orders only 16 of 21 clear pairs rightly, so it doesn't predict selectivities. Its 22 activation energies are 30 kJ/mol (51%) too low on average. No molecule tested an oxidation, fluoride's attack on Si, or any bond of Si or Ge but Si–O, and nothing tested HfO₂, ZrO₂, a low-k film or any III–V compound but AlN. For Si–O bonds, ωB97M-V's barriers are 13 kJ/mol (19%) too high on average for four methylsiloxanes with H₃O⁺ and OH⁻, but 30 (30%) too low against six etch rates of silica. In our own tests, three new searches in place of the one, with an earlier and less thorough way of following them up, moved 102 barriers by 4 kJ/mol (6%) on average, 13 of them by over 10, and by at most 26. Converging and vibrating the structures again in a triple-zeta basis on every atom moved 21 smaller cases' barriers by 1.2 kJ/mol (1.4%) on average, and by at most 4. The forces leave out the grid's response. Adding it, on a finer grid, moved 34 structures' free energies by 0.3 kJ/mol on average (0.4% of a typical barrier), and by at most 3.", "separate_reactants": {"about": "The zero of every level is the cluster alone at 1 mol/L, and the etchant together with its waters at 13.8 mol/L, which is pure water's 55.3 shared among such clusters, each in the continuum.", "cluster": {"centre": "Si2", "centre's_charge": 1.73, "centre's_neighbours": [{"atoms": "Si2–O5", "group": "O(Si), which leaves", "length_ang": 1.656, "bond_order": 0.71, "charge": -1.01, "hydrogen_bonds_accepted": 0}, {"atoms": "Si2–C1", "group": "CH₃", "length_ang": 1.851, "bond_order": 0.82, "charge": -0.93, "angle_from_the_leaving_atom": 110}, {"atoms": "Si2–C3", "group": "CH₃", "length_ang": 1.852, "bond_order": 0.81, "charge": -0.93, "angle_from_the_leaving_atom": 107}, {"atoms": "Si2–O4", "group": "OH", "length_ang": 1.665, "bond_order": 0.75, "charge": -0.91, "hydrogen_bonds_accepted": 0, "angle_from_the_leaving_atom": 109}], "highest_filled_eV": -10.404, "lowest_empty_eV": 0.868}, "etchant_with_its_waters": {"molecules": "4 H₂O", "highest_filled_eV": -11.552}}, "mechanism": "associative: the centre takes a new group, and the bond breaks afterwards", "lowest_path_found": [{"point": "the reactants' complex", "molecules": "Si₂C₂H₁₀O₂ + 4 H₂O", "free_energy_at_25_C_kJ_per_mol": {"ωB97M-V": 17.6, "PBE0-D3(BJ)": 13.4, "r²SCAN-D4": 13.0, "LC-ωPBE-D3(BJ)": 16.9, "ωB97M-V in C-PCM": 19.4}, "energy_without_thermal_terms_by_ωB97M-V_kJ_per_mol": -33.5, "centre": "Si2", "centre's_charge": 1.71, "centre's_neighbours": [{"atoms": "Si2–O5", "group": "O(Si), which leaves", "length_ang": 1.671, "bond_order": 0.68, "charge": -1.0, "hydrogen_bonds_accepted": 1}, {"atoms": "Si2–C1", "group": "CH₃", "length_ang": 1.851, "bond_order": 0.82, "charge": -0.92, "angle_from_the_leaving_atom": 107}, {"atoms": "Si2–C3", "group": "CH₃", "length_ang": 1.851, "bond_order": 0.83, "charge": -0.92, "angle_from_the_leaving_atom": 109}, {"atoms": "Si2–O4", "group": "OH", "length_ang": 1.66, "bond_order": 0.75, "charge": -0.9, "hydrogen_bonds_accepted": 1, "angle_from_the_leaving_atom": 108}]}, {"point": "saddle 1", "what": "Between the two ends of its descents, Si2–O9 forms, H22 moves from O10 to O7 and H26 moves from O9 to O10.", "unstable_mode_per_cm": "718i", "that_mode_mostly_changes": ["O10–H22", "O7–H22"], "free_energy_at_25_C_kJ_per_mol": {"ωB97M-V": 119.3, "PBE0-D3(BJ)": 111.2, "r²SCAN-D4": 103.2, "LC-ωPBE-D3(BJ)": 117.1, "ωB97M-V in C-PCM": 127.1}, "energy_without_thermal_terms_by_ωB97M-V_kJ_per_mol": 74.3, "note": "By ωB97M-V, with the thermal terms, it lies under a neighbouring minimum, and so is no barrier from that side.", "centre": "Si2", "centre's_charge": 1.66, "centre's_neighbours": [{"atoms": "Si2–O5", "group": "O(Si), which leaves", "length_ang": 1.831, "bond_order": 0.49, "charge": -1.05, "hydrogen_bonds_accepted": 0}, {"atoms": "Si2–C1", "group": "CH₃", "length_ang": 1.884, "bond_order": 0.79, "charge": -0.9, "angle_from_the_leaving_atom": 91}, {"atoms": "Si2–C3", "group": "CH₃", "length_ang": 1.888, "bond_order": 0.78, "charge": -0.9, "angle_from_the_leaving_atom": 92}, {"atoms": "Si2–O4", "group": "OH", "length_ang": 1.735, "bond_order": 0.64, "charge": -0.86, "hydrogen_bonds_accepted": 1, "angle_from_the_leaving_atom": 88}, {"atoms": "Si2–O9", "group": "OH", "length_ang": 1.874, "bond_order": 0.46, "charge": -0.87, "hydrogen_bonds_accepted": 1, "angle_from_the_leaving_atom": 174}], "other_changing_bonds": [{"atoms": "O7–H22", "length_ang": 1.183, "bond_order": 0.45}, {"atoms": "O9–H26", "length_ang": 1.421, "bond_order": 0.26}, {"atoms": "O10–H22", "length_ang": 1.241, "bond_order": 0.4}, {"atoms": "O10–H26", "length_ang": 1.071, "bond_order": 0.58}]}, {"point": "intermediate 1", "what": "an adduct", "molecules": "Si₂C₂H₁₁O₃⁻ + H₃O⁺ + 2 H₂O", "free_energy_at_25_C_kJ_per_mol": {"ωB97M-V": 129.3, "PBE0-D3(BJ)": 124.5, "r²SCAN-D4": 114.7, "LC-ωPBE-D3(BJ)": 130.0, "ωB97M-V in C-PCM": 132.5}, "energy_without_thermal_terms_by_ωB97M-V_kJ_per_mol": 69.5, "centre": "Si2", "centre's_charge": 1.67, "centre's_neighbours": [{"atoms": "Si2–O5", "group": "O(Si), which leaves", "length_ang": 1.813, "bond_order": 0.51, "charge": -1.05, "hydrogen_bonds_accepted": 0}, {"atoms": "Si2–C1", "group": "CH₃", "length_ang": 1.886, "bond_order": 0.78, "charge": -0.9, "angle_from_the_leaving_atom": 95}, {"atoms": "Si2–C3", "group": "CH₃", "length_ang": 1.884, "bond_order": 0.78, "charge": -0.9, "angle_from_the_leaving_atom": 95}, {"atoms": "Si2–O4", "group": "OH", "length_ang": 1.739, "bond_order": 0.62, "charge": -0.81, "hydrogen_bonds_accepted": 1, "angle_from_the_leaving_atom": 85}, {"atoms": "Si2–O10", "group": "OH", "length_ang": 1.875, "bond_order": 0.46, "charge": -0.85, "hydrogen_bonds_accepted": 2, "angle_from_the_leaving_atom": 168}]}, {"point": "saddle 2", "what": "Between the two ends of its descents, Si2–O5 breaks, H21 moves from O7 to O8 and H23 moves from O8 to O5.", "unstable_mode_per_cm": "466i", "that_mode_mostly_changes": ["O8–H21", "O7–H21"], "free_energy_at_25_C_kJ_per_mol": {"ωB97M-V": 127.9, "PBE0-D3(BJ)": 124.1, "r²SCAN-D4": 113.0, "LC-ωPBE-D3(BJ)": 126.9, "ωB97M-V in C-PCM": 137.2}, "energy_without_thermal_terms_by_ωB97M-V_kJ_per_mol": 77.3, "note": "By ωB97M-V, with the thermal terms, it lies under a neighbouring minimum, and so is no barrier from that side.", "centre": "Si2", "centre's_charge": 1.65, "centre's_neighbours": [{"atoms": "Si2–O5", "group": "O(Si), which leaves", "length_ang": 1.988, "bond_order": 0.37, "charge": -1.01, "hydrogen_bonds_accepted": 1}, {"atoms": "Si2–C1", "group": "CH₃", "length_ang": 1.887, "bond_order": 0.79, "charge": -0.9, "angle_from_the_leaving_atom": 87}, {"atoms": "Si2–C3", "group": "CH₃", "length_ang": 1.881, "bond_order": 0.79, "charge": -0.91, "angle_from_the_leaving_atom": 92}, {"atoms": "Si2–O4", "group": "OH", "length_ang": 1.8, "bond_order": 0.53, "charge": -0.91, "hydrogen_bonds_accepted": 1, "angle_from_the_leaving_atom": 169}, {"atoms": "Si2–O10", "group": "OH", "length_ang": 1.705, "bond_order": 0.7, "charge": -0.92, "hydrogen_bonds_accepted": 0, "angle_from_the_leaving_atom": 84}], "other_changing_bonds": [{"atoms": "O5–H23", "length_ang": 1.53, "bond_order": 0.18}, {"atoms": "O7–H21", "length_ang": 1.16, "bond_order": 0.47}, {"atoms": "O8–H21", "length_ang": 1.268, "bond_order": 0.37}, {"atoms": "O8–H23", "length_ang": 1.032, "bond_order": 0.65}]}, {"point": "the products' complex", "molecules": "SiC₂H₈O₂ + SiH₄O + 3 H₂O", "free_energy_at_25_C_kJ_per_mol": {"ωB97M-V": 28.8, "PBE0-D3(BJ)": 23.7, "r²SCAN-D4": 22.4, "LC-ωPBE-D3(BJ)": 29.4, "ωB97M-V in C-PCM": 28.3}, "energy_without_thermal_terms_by_ωB97M-V_kJ_per_mol": -21.2, "centre": "Si2", "centre's_charge": 1.71, "centre's_neighbours": [{"atoms": "Si2–O5", "group": "OH(Si), which leaves", "length_ang": 3.644, "bond_order": 0, "charge": -0.91, "hydrogen_bonds_accepted": 1}, {"atoms": "Si2–C1", "group": "CH₃", "length_ang": 1.853, "bond_order": 0.83, "charge": -0.92}, {"atoms": "Si2–C3", "group": "CH₃", "length_ang": 1.853, "bond_order": 0.83, "charge": -0.92}, {"atoms": "Si2–O4", "group": "OH", "length_ang": 1.669, "bond_order": 0.73, "charge": -0.9, "hydrogen_bonds_accepted": 1}, {"atoms": "Si2–O9", "group": "OH", "length_ang": 1.671, "bond_order": 0.73, "charge": -0.89, "hydrogen_bonds_accepted": 1}]}], "barrier": {"at_25_C_kJ_per_mol": {"ωB97M-V": 129.3, "PBE0-D3(BJ)": 124.5, "r²SCAN-D4": 114.7, "LC-ωPBE-D3(BJ)": 130.0, "ωB97M-V in C-PCM": 137.2}, "range_over_the_methods_kJ_per_mol": 22.5, "that_range_as_percent_of_ωB97M-V's_barrier": 17, "by_ωB97M-V_it_runs": "from the separate reactants to intermediate 1", "its_parts_by_ωB97M-V_kJ_per_mol": {"energy_in_a_vacuum": 59.4, "the_continuum": 10.1, "zero_point_energy": 10.6, "thermal_enthalpy": -4.2, "minus_T_times_entropy": 53.4}, "the_same_rise_by_the_structures'_B3LYP-D4_kJ_per_mol": 134.1}, "rates": [{"celsius": 25, "barrier_by_ωB97M-V_kJ_per_mol": 129.3, "log10_of_the_rate_per_second_in_pure_water": {"ωB97M-V": -9.9, "PBE0-D3(BJ)": -9.0, "r²SCAN-D4": -7.3, "LC-ωPBE-D3(BJ)": -10.0, "ωB97M-V in C-PCM": -11.2}}, {"celsius": 80, "barrier_by_ωB97M-V_kJ_per_mol": 139.7, "log10_of_the_rate_per_second_in_pure_water": {"ωB97M-V": -7.8, "PBE0-D3(BJ)": -7.1, "r²SCAN-D4": -5.6, "LC-ωPBE-D3(BJ)": -7.9, "ωB97M-V in C-PCM": -9.0}}, {"celsius": 160, "barrier_by_ωB97M-V_kJ_per_mol": 154.9, "log10_of_the_rate_per_second_in_pure_water": {"ωB97M-V": -5.7, "PBE0-D3(BJ)": -5.1, "r²SCAN-D4": -4.0, "LC-ωPBE-D3(BJ)": -5.8, "ωB97M-V in C-PCM": -6.7}}], "another_path": {"mechanism": "associative: the centre takes a new group, and the bond breaks afterwards", "points": ["the reactants' complex", {"point": "saddle 3", "what": "Between the two ends of its descents, Si2–O9 forms, H22 moves from O10 to O7, H27 moves from O9 to O10 and H28 moves from O7 to O4.", "unstable_mode_per_cm": "410i", "that_mode_mostly_changes": ["O10–H22", "O7–H22"], "free_energy_at_25_C_kJ_per_mol": {"ωB97M-V": 123.5, "PBE0-D3(BJ)": 116.4, "r²SCAN-D4": 107.1, "LC-ωPBE-D3(BJ)": 120.5, "ωB97M-V in C-PCM": 131.5}, "energy_without_thermal_terms_by_ωB97M-V_kJ_per_mol": 81.0, "centre": "Si2", "centre's_charge": 1.66, "centre's_neighbours": [{"atoms": "Si2–O5", "group": "O(Si), which leaves", "length_ang": 1.808, "bond_order": 0.52, "charge": -1.04, "hydrogen_bonds_accepted": 0}, {"atoms": "Si2–C1", "group": "CH₃", "length_ang": 1.885, "bond_order": 0.78, "charge": -0.9, "angle_from_the_leaving_atom": 96}, {"atoms": "Si2–C3", "group": "CH₃", "length_ang": 1.885, "bond_order": 0.79, "charge": -0.9, "angle_from_the_leaving_atom": 94}, {"atoms": "Si2–O4", "group": "OH", "length_ang": 1.735, "bond_order": 0.64, "charge": -0.83, "hydrogen_bonds_accepted": 1, "angle_from_the_leaving_atom": 86}, {"atoms": "Si2–O9", "group": "OH", "length_ang": 1.898, "bond_order": 0.43, "charge": -0.83, "hydrogen_bonds_accepted": 2, "angle_from_the_leaving_atom": 169}], "other_changing_bonds": [{"atoms": "O4–H28", "length_ang": 1.488, "bond_order": 0.21}, {"atoms": "O7–H22", "length_ang": 1.141, "bond_order": 0.49}, {"atoms": "O7–H28", "length_ang": 1.042, "bond_order": 0.63}, {"atoms": "O9–H27", "length_ang": 1.497, "bond_order": 0.21}, {"atoms": "O10–H22", "length_ang": 1.291, "bond_order": 0.35}, {"atoms": "O10–H27", "length_ang": 1.042, "bond_order": 0.63}]}, {"point": "intermediate 2", "what": "an adduct", "molecules": "Si₂C₂H₁₂O₃ + 3 H₂O", "free_energy_at_25_C_kJ_per_mol": {"ωB97M-V": 120.0, "PBE0-D3(BJ)": 118.9, "r²SCAN-D4": 111.4, "LC-ωPBE-D3(BJ)": 121.4, "ωB97M-V in C-PCM": 122.7}, "energy_without_thermal_terms_by_ωB97M-V_kJ_per_mol": 63.6, "centre": "Si2", "centre's_charge": 1.68, "centre's_neighbours": [{"atoms": "Si2–O5", "group": "O(Si), which leaves", "length_ang": 1.781, "bond_order": 0.54, "charge": -1.04, "hydrogen_bonds_accepted": 0}, {"atoms": "Si2–C1", "group": "CH₃", "length_ang": 1.88, "bond_order": 0.8, "charge": -0.9, "angle_from_the_leaving_atom": 96}, {"atoms": "Si2–C3", "group": "CH₃", "length_ang": 1.878, "bond_order": 0.8, "charge": -0.9, "angle_from_the_leaving_atom": 95}, {"atoms": "Si2–O4", "group": "OH₂", "length_ang": 1.811, "bond_order": 0.51, "charge": -0.69, "hydrogen_bonds_accepted": 0, "angle_from_the_leaving_atom": 81}, {"atoms": "Si2–O10", "group": "OH", "length_ang": 1.832, "bond_order": 0.49, "charge": -0.86, "hydrogen_bonds_accepted": 2, "angle_from_the_leaving_atom": 162}]}, {"point": "saddle 4", "what": "Between the two ends of its descents, Si2–O5 breaks, H21 moves from O7 to O8, H22 moves from O9 to O7, H23 moves from O8 to O5 and H26 moves from O10 to O9.", "unstable_mode_per_cm": "530i", "that_mode_mostly_changes": ["O9–H22", "O7–H22"], "free_energy_at_25_C_kJ_per_mol": {"ωB97M-V": 130.3, "PBE0-D3(BJ)": 124.2, "r²SCAN-D4": 115.5, "LC-ωPBE-D3(BJ)": 128.6, "ωB97M-V in C-PCM": 140.8}, "energy_without_thermal_terms_by_ωB97M-V_kJ_per_mol": 82.8, "centre": "Si2", "centre's_charge": 1.66, "centre's_neighbours": [{"atoms": "Si2–O5", "group": "O(Si), which leaves", "length_ang": 1.983, "bond_order": 0.37, "charge": -1.02, "hydrogen_bonds_accepted": 1}, {"atoms": "Si2–C1", "group": "CH₃", "length_ang": 1.883, "bond_order": 0.79, "charge": -0.9, "angle_from_the_leaving_atom": 87}, {"atoms": "Si2–C3", "group": "CH₃", "length_ang": 1.885, "bond_order": 0.79, "charge": -0.91, "angle_from_the_leaving_atom": 90}, {"atoms": "Si2–O4", "group": "OH", "length_ang": 1.772, "bond_order": 0.58, "charge": -0.97, "hydrogen_bonds_accepted": 0, "angle_from_the_leaving_atom": 170}, {"atoms": "Si2–O10", "group": "OH", "length_ang": 1.73, "bond_order": 0.64, "charge": -0.85, "hydrogen_bonds_accepted": 1, "angle_from_the_leaving_atom": 83}], "other_changing_bonds": [{"atoms": "O7–H21", "length_ang": 1.029, "bond_order": 0.65}, {"atoms": "O7–H22", "length_ang": 1.189, "bond_order": 0.44}, {"atoms": "O8–H21", "length_ang": 1.538, "bond_order": 0.19}, {"atoms": "O9–H22", "length_ang": 1.228, "bond_order": 0.4}, {"atoms": "O9–H26", "length_ang": 1.026, "bond_order": 0.66}, {"atoms": "O10–H26", "length_ang": 1.539, "bond_order": 0.18}]}, "the products' complex"], "barrier_at_25_C_kJ_per_mol": {"ωB97M-V": 130.3, "PBE0-D3(BJ)": 124.2, "r²SCAN-D4": 115.5, "LC-ωPBE-D3(BJ)": 128.6, "ωB97M-V in C-PCM": 140.8}}, "net_reaction": {"about": "That bond's reaction with the neutral reagent, between separate molecules in the continuum with no explicit water, each at 1 mol/L but for water, which is pure. Against eight measured equilibria, ωB97M-V's net reactions are 28 kJ/mol (109%) too favourable for the four in which HF replaces a borate's OH, and 6 (47%) off on average for the rest.", "smiles": "C[Si](C)(O)O[SiH3] + O >> C[Si](C)(O)O + O[SiH3]", "free_energy_at_25_C_kJ_per_mol": {"ωB97M-V": 6.8, "PBE0-D3(BJ)": 7.6, "r²SCAN-D4": 6.5, "LC-ωPBE-D3(BJ)": 8.9, "CCSD(T)": 8.8, "ωB97M-V in C-PCM": 7.4}, "energy_without_thermal_terms_by_ωB97M-V_kJ_per_mol": 20.9}, "starts_in_the_search": 9223, "series": ["Si–OSiH₃, with OH or CH₃ on the centre, in which what changes is the number of CH₃ groups on the centre", "Si(CH₃)₂(OH)–OSiH₃ with each etchant"], "structures_ang": {"the separate cluster": ["C 1.816 -0.367 -0.385", "Si -0.008 -0.113 -0.574", "C -0.929 -1.588 -1.212", "O -0.174 1.186 -1.602", "O -0.674 0.280 0.891", "Si -0.570 1.307 2.169", "H 2.277 -0.633 -1.350", "H 2.020 -1.183 0.328", "H 2.305 0.546 -0.009", "H -0.834 -2.437 -0.515", "H -0.529 -1.900 -2.190", "H -2.001 -1.363 -1.333", "H -1.065 1.419 -1.903", "H 0.836 1.416 2.635", "H -1.414 0.773 3.263", "H -1.056 2.657 1.786"], "the reactants' complex": ["C -2.528 0.888 0.919", "Si -1.377 0.213 -0.364", "C -2.191 -0.391 -1.913", "O -0.265 1.360 -0.814", "O -0.542 -1.050 0.342", "Si -0.011 -2.571 -0.022", "O 0.866 2.651 1.262", "O 3.326 -0.513 0.470", "O 2.088 0.315 -1.833", "O 1.336 0.151 2.246", "H -3.248 0.116 1.237", "H -1.968 1.222 1.808", "H -3.094 1.747 0.524", "H -2.765 0.420 -2.391", "H -2.885 -1.219 -1.694", "H -1.442 -0.751 -2.638", "H 1.228 0.691 -1.530", "H -1.162 -3.502 -0.111", "H 0.898 -3.001 1.063", "H 0.714 -2.573 -1.316", "H 0.122 1.916 -0.083", "H 0.227 3.122 1.819", "H 2.922 -0.216 -0.384", "H 4.143 0.001 0.555", "H 1.848 -0.452 -2.375", "H 1.059 1.804 1.744", "H 2.109 -0.084 1.675", "H 0.590 -0.295 1.803"], "saddle 1": ["C 1.393 1.224 -2.502", "Si 0.565 0.425 -1.010", "C 1.022 0.861 0.769", "O -0.635 -0.790 -1.317", "O -0.774 1.674 -1.056", "Si -1.797 2.393 -0.033", "O -0.899 -2.512 0.637", "O -2.014 -1.045 2.573", "O 1.802 -0.981 -0.946", "O 1.498 -2.669 0.856", "H 1.761 2.225 -2.217", "H 0.657 1.379 -3.307", "H 2.242 0.653 -2.907", "H 1.109 1.953 0.890", "H 1.960 0.401 1.112", "H 0.220 0.527 1.449", "H -1.490 -0.375 -1.508", "H -2.384 1.441 0.961", "H -1.158 3.486 0.755", "H -2.936 2.993 -0.781", "H -1.304 -1.993 1.391", "H 0.258 -2.638 0.844", "H -2.179 -0.171 2.179", "H -1.400 -0.871 3.304", "H 1.852 -1.471 -1.780", "H 1.701 -1.939 0.098", "H 1.821 -2.303 1.696", "H -0.891 -1.876 -0.151"], "intermediate 1": ["C 0.544 -2.118 -0.249", "Si -0.023 -0.344 -0.546", "C 0.847 0.712 -1.843", "O -1.262 0.362 0.450", "O -1.395 -0.809 -1.637", "Si -1.642 -1.723 -2.947", "O -1.084 1.679 2.528", "O 0.488 -0.213 3.334", "O 0.956 2.863 1.447", "O 1.109 0.298 0.804", "H -0.030 -2.537 0.596", "H 1.609 -2.174 0.026", "H 0.377 -2.777 -1.115", "H 1.938 0.730 -1.693", "H 0.493 1.754 -1.746", "H 0.640 0.387 -2.873", "H -2.137 0.232 0.054", "H -2.726 -1.139 -3.786", "H -0.427 -1.842 -3.805", "H -2.058 -3.111 -2.593", "H -0.546 1.008 3.072", "H -1.239 1.117 1.625", "H 1.232 0.027 3.907", "H 0.828 -0.121 2.392", "H -0.379 2.341 2.219", "H 0.753 3.408 0.671", "H 2.026 0.058 0.611", "H 1.106 1.933 1.095"], "saddle 2": ["C -0.709 -1.225 -0.732", "Si -0.487 0.647 -0.645", "C -0.230 1.593 -2.251", "O -2.262 0.887 -0.464", "O 1.462 0.293 -0.477", "Si 2.668 0.138 -1.554", "O -0.408 -0.738 3.067", "O 1.651 -0.879 1.792", "O -2.656 -0.306 1.885", "O -0.258 1.552 0.782", "H -0.445 -1.695 0.228", "H -1.742 -1.515 -0.976", "H -0.036 -1.652 -1.491", "H 0.135 0.920 -3.047", "H 0.524 2.387 -2.126", "H -1.159 2.058 -2.615", "H -2.509 1.818 -0.359", "H 3.127 1.450 -2.093", "H 3.841 -0.510 -0.901", "H 2.286 -0.705 -2.724", "H 0.550 -0.817 2.418", "H -0.517 -1.562 3.571", "H 1.602 -0.427 0.866", "H 1.865 -1.811 1.630", "H -3.125 -1.135 1.706", "H -2.571 0.150 0.991", "H -1.279 -0.586 2.541", "H 0.682 1.670 0.975"], "the products' complex": ["C 1.500 2.384 -1.021", "Si 1.056 0.732 -0.309", "C 2.385 -0.071 0.701", "O 0.682 -0.356 -1.519", "O -1.115 -1.380 1.717", "Si -0.688 -1.905 3.229", "O -2.426 1.855 -0.948", "O -1.340 0.526 -3.092", "O -0.311 0.991 0.616", "O -0.349 -2.678 -0.465", "H 0.666 2.789 -1.618", "H 1.730 3.104 -0.220", "H 2.382 2.302 -1.675", "H 3.287 -0.246 0.093", "H 2.664 0.568 1.555", "H 2.044 -1.041 1.097", "H 0.030 -1.900 -0.945", "H -1.005 -0.797 4.159", "H 0.761 -2.221 3.296", "H -1.457 -3.117 3.609", "H -1.731 1.572 -0.307", "H -3.249 1.462 -0.619", "H -1.818 1.045 -2.397", "H -1.071 1.179 -3.756", "H -0.009 -0.057 -2.169", "H -0.655 0.195 1.091", "H -0.886 -1.946 0.922", "H -1.078 -2.992 -1.022"], "saddle 3": ["C -0.385 -0.190 -1.880", "Si -0.526 0.308 -0.067", "C -2.207 0.311 0.784", "O 0.921 0.594 0.846", "O -0.534 2.091 -0.364", "Si -1.278 3.151 -1.334", "O 3.041 -0.778 0.758", "O 0.266 -1.745 3.127", "O -0.226 -1.487 0.474", "O 1.898 -2.671 -0.219", "H -0.922 -1.131 -2.080", "H 0.677 -0.370 -2.120", "H -0.755 0.573 -2.583", "H -2.062 0.563 1.849", "H -2.709 -0.668 0.748", "H -2.886 1.067 0.360", "H 1.127 1.541 0.818", "H -2.648 2.707 -1.726", "H -1.411 4.467 -0.651", "H -0.521 3.383 -2.599", "H 3.675 -0.347 0.159", "H 2.620 -1.708 0.248", "H 0.617 -0.887 3.407", "H 0.075 -1.628 2.158", "H -0.995 -2.036 0.270", "H 1.980 -2.698 -1.186", "H 0.971 -2.245 -0.010", "H 2.200 -0.165 0.813"], "intermediate 2": ["C 0.598 -2.115 -0.261", "Si 0.059 -0.342 -0.575", "C 0.918 0.707 -1.873", "O -1.256 0.397 0.428", "O -1.333 -0.764 -1.603", "Si -1.689 -1.708 -2.870", "O -1.166 1.703 2.571", "O 0.481 -0.347 3.342", "O 0.998 2.944 1.410", "O 1.081 0.320 0.794", "H -0.022 -2.540 0.547", "H 1.648 -2.178 0.067", "H 0.471 -2.762 -1.144", "H 1.999 0.798 -1.682", "H 0.496 1.727 -1.842", "H 0.770 0.320 -2.893", "H -2.153 0.294 0.073", "H -2.818 -1.116 -3.638", "H -0.534 -1.863 -3.800", "H -2.100 -3.076 -2.445", "H -0.654 1.048 3.106", "H -1.227 0.943 1.325", "H 1.248 -0.152 3.900", "H 0.783 -0.170 2.408", "H -0.484 2.362 2.297", "H 0.789 3.462 0.618", "H 2.013 0.104 0.649", "H 1.086 2.003 1.092"], "saddle 4": ["C -0.862 -1.410 -0.801", "Si -0.649 0.457 -0.928", "C -0.217 1.283 -2.567", "O -2.399 0.728 -0.959", "O 1.277 0.166 -0.557", "Si 2.577 -0.026 -1.506", "O -0.564 -1.117 3.204", "O 1.584 -0.978 1.806", "O -1.926 0.749 2.497", "O -0.536 1.469 0.470", "H -0.087 -1.940 -1.375", "H -0.750 -1.722 0.251", "H -1.852 -1.744 -1.146", "H 0.254 0.560 -3.255", "H 0.504 2.103 -2.418", "H -1.102 1.693 -3.076", "H -2.640 1.664 -0.992", "H 3.056 1.251 -2.109", "H 3.706 -0.581 -0.704", "H 2.336 -0.972 -2.635", "H 0.298 -1.074 2.645", "H -1.261 -0.208 2.882", "H 1.453 -0.556 0.900", "H 1.934 -1.864 1.630", "H -2.791 0.435 2.185", "H -1.423 1.089 1.669", "H -0.307 -1.007 4.135", "H 0.387 1.554 0.756"]}, "run_times": ["search by a learned potential (OrbMol-v2) plus a model of solvation (28 atoms): 942 s on 32 vCPUs (AMD EPYC).", "convergence of saddles, with the descents to their ends, by B3LYP-D4 in C-PCM water, in PySCF, 5 runs (28 atoms): 573 to 1,257 s each on 8 vCPUs (AMD EPYC, Intel Xeon).", "relaxation of the lowest candidates by B3LYP-D4 in C-PCM water, in PySCF, 4 runs (28 atoms): 376 to 549 s each on 8 vCPUs (AMD EPYC).", "vibrations by B3LYP-D4 in C-PCM water, in PySCF, 9 runs (16 to 28 atoms): 156 to 1,048 s each on 16 vCPUs (AMD EPYC, Intel Xeon).", "search by a learned potential (OrbMol-v2) plus a model of solvation, 3 runs (12 to 16 atoms): 90 to 287 s each on 16 vCPUs (AMD EPYC, Intel Xeon).", "relaxation of the lowest candidates by B3LYP-D4 in C-PCM water, in PySCF, 5 runs (3 to 16 atoms): 17 to 162 s each on 4 vCPUs (AMD EPYC).", "vibrations by B3LYP-D4 in C-PCM water, in PySCF, 4 runs (3 to 13 atoms): 7 to 235 s each on 4 vCPUs (AMD EPYC, Intel Xeon).", "search by a learned potential (OrbMol-v2) plus a model of solvation, 2 runs (3 to 6 atoms): 10 to 18 s each on 4 vCPUs (AMD EPYC).", "def2-TZVPD single points in PySCF, in four functionals in SMD water, and in ωB97M-V also in C-PCM and a vacuum, 13 runs (3 to 28 atoms): 18 to 1,164 s each on 4 vCPUs (AMD EPYC)."]}